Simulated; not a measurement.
{"formula": "LiNb2OTe4Cl10", "space_group": "P1", "property": "Bader charges", "method": {"name": "r²SCAN+rVV10, with Bader's analysis of the density", "program": "our DFT code", "known_error": "In our tests on over 100 crystals, our DFT code's and VASP's mean charges of an element differed by 0.01 e in the median, and by about 0.3 e at most, in perchlorates, where our DFT code's match a calculation with all the electrons."}, "notes": ["Sites are numbered by element in the order of the structure's list, and are given only where an element's atoms differ by 0.05 e or more.", "A Bader charge is not an oxidation state: in a salt it's usually smaller, and in an alloy it also counts how the atoms share the space.", "Our own script averages the atoms' charges, and gives any maximum of the density on a bond between two like atoms of a non-metal or metalloid to those atoms.", "Electrons between the atoms, as in an electride, count as an atom's unless the density has a maximum there.", "The values leave out spin–orbit coupling."], "caution": "The crystal's structure or ground state is in some doubt; see the notes after the results.", "values": {"mean_charges_e": {"Li": 0.91, "Nb": 2.53, "O": -1.05, "Te": 0.25, "Cl": -0.59}, "charges_of_unlike_sites_e": {"Te1": 0.24, "Te2": 0.29, "Te3": 0.28, "Te4": 0.19, "Cl1": -0.7, "Cl2": -0.6, "Cl3": -0.54, "Cl4": -0.62, "Cl5": -0.6, "Cl6": -0.53, "Cl7": -0.55, "Cl8": -0.62, "Cl9": -0.64, "Cl10": -0.52}, "mean_basin_volumes_Å3": {"Li": 3.6, "Nb": 10.6, "O": 14.3, "Te": 36.1, "Cl": 29.2}}, "structure": {"cell": {"a": 6.207, "b": 8.907, "c": 9.21, "alpha": 79.2, "beta": 82.98, "gamma": 72.59}, "sites": [["Li", "1a", -0.1139, 0.057, -0.1329], ["Nb", "1a", 0.0885, 0.404, 0.7941], ["Nb", "1a", 0.1044, 0.6731, 0.064], ["O", "1a", 0.0988, 0.5382, 0.9213], ["Te", "1a", 0.4004, 0.1301, 0.2623], ["Te", "1a", 0.4772, 0.8455, 0.4488], ["Te", "1a", 0.6966, 0.2151, 0.407], ["Te", "1a", 0.7982, 0.9216, 0.578], ["Cl", "1a", 0.0431, 0.2032, 0.6465], ["Cl", "1a", 0.1227, 0.8561, 0.2186], ["Cl", "1a", 0.2333, 0.531, 0.5765], ["Cl", "1a", 0.2423, 0.8383, 0.8587], ["Cl", "1a", 0.4578, 0.2354, 0.8399], ["Cl", "1a", 0.4697, 0.5138, 0.1168], ["Cl", "1a", 0.7174, 0.5564, 0.735], ["Cl", "1a", 0.7326, 0.8376, 1.0045], ["Cl", "1a", 0.9449, 0.2406, 1.002], ["Cl", "1a", 0.9455, 0.5255, 0.2584]], "relaxed_in": "r²SCAN+rVV10", "starting_structure": "a calculated one from the Materials Project"}, "ground_state": {"method": "r²SCAN+rVV10", "program": "our DFT code", "energy_above_hull_meV_per_atom": 28, "magnetic_order": "none"}, "notes_on_the_results": {"notes": ["The remaining notes are on the crystal's structure and ground state.", "The crystal's relaxation moved far from the starting structure.", "The ground state's Fermi level lies about 0.3 eV above a gap of about 0.8 eV, with 1 electron between them for every 18 atoms.", "Spin–orbit coupling takes the ground state's density of states at the Fermi level from 0.22 to 0.30 per eV per atom."]}, "run_times": {"this_property": ["Our DFT code, r²SCAN+rVV10 single point with Bader charges (18 atoms, 210 k-points): 1.9 min on 16 vCPUs (Intel Xeon)."]}}